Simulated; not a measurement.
{"formula": "YPtSb", "space_group": "F-43m", "property": "the gap in a hybrid that is tuned to an exact condition in this crystal", "method": {"name": "an optimally tuned hybrid, starting from the crystal as relaxed in r²SCAN", "program": "Our DFT code; Quantum ESPRESSO 7.5 and the patched development version 8.0dev_s227 for the tuning; Wannier90 4.0.3", "run_in": "an optimally tuned hybrid", "in_general": "It is a PBE-based variant of Wing et al.'s hybrid (arXiv:2012.03278). Exact exchange has a share 1/ε∞ at long range. At short range it is tuned until removing an electron from a valence Wannier function costs its level's depth. Elements beyond Ni bring spin–orbit coupling. On 16 simple solids' measured cells, ours missed measured gaps by 0.13 eV on average, 0.4 at worst, allowing for omitted zero-point motion. Quantum ESPRESSO gives the energies, Wannier90 the function, pydefect the images' term and our DFT code the bands. Our own scripts find the share and the function's level and spread, and take spin–orbit coupling and off-mesh edges from a simpler hybrid."}, "notes": ["The crystal as relaxed in r²SCAN was calculated, with no atom moved, in a hybrid based on PBE whose share of exact exchange changes smoothly with the distance between electrons, from one value to another, and is half-way at 1.3 Å. That distance, set by a range parameter of 0.2 per bohr, is held fixed. Quantum ESPRESSO and Wannier90 tuned the share, and our DFT code gave the bands.", "The share at short range was tuned on a Wannier function of the topmost isolated valence bands (8 per formula unit). Of the functions nearest to Sb, which make up 74% of the levels near the valence top, it had the highest mean level in a first trial. Its centre is 0.50 Å from Sb, and its spread is 4.85 Å².", "None of the solids behind this hybrid's stated error has an element beyond Ba, so its error here may be larger."], "caution": "Some of these results are doubtful; see the notes after them.", "structure": {"cell": {"a": 6.585}, "sites": [["Y", "4a", 0, 0, 0], ["Pt", "4c", 0.25, 0.25, 0.25], ["Sb", "4b", 0.5, 0.5, 0.5]], "relaxed_in": "r²SCAN", "starting_structure": "a measured one from the Crystallography Open Database"}, "values": {"band_gap_by_the_optimally_tuned_hybrid_in_eV": null, "excess_of_the_least_direct_gap_over_the_band_gap_by_the_optimally_tuned_hybrid_in_eV": null, "tuned_share_of_exact_exchange_at_short_range_in_%": 17.4, "spread_of_the_Wannier_function_that_it's_tuned_on_in_Å²": 4.85}, "notes_on_the_results": {"notes": ["At long range the share is 5.6%, the inverse of the electronic permittivity, which by perturbation theory in r²SCAN is 17.9.", "In exact theory, taking an electron out of the highest filled level costs just that level's depth. A solid's bands are too spread out to show whether a hybrid obeys this, so it is asked of the function. In a cell of 39 atoms, with 0.12 eV added for the hole's periodic images, taking the electron out cost 0.01 eV less than the depth at a share of 18%, and 0.05 eV less than the depth at a share of 22%. A straight line through those gives the tuned share, 17.4%. An error of a tenth in the images' term would move that by 1.1 points.", "Band gap in the tuned hybrid, without spin–orbit coupling: 0.63 eV, direct, at Γ.", "The gap with the coupling isn't given. With the coupling, r²SCAN's gap is 0.25 eV, but it may be one between inverted bands, which this hybrid would misjudge. In an ordinary gap the coupling makes about the same change in r²SCAN and in the hybrid, and that couldn't be shown here."]}, "run_times": {"this_calculation": ["Our DFT code, r²SCAN DFPT permittivity and Born charges with their ground state (3 atoms, 8×8×8 k-mesh, 8×8×8 k-mesh for the density and further k-points of its own for the field's response): 21 s on 4 vCPUs (Intel Xeon).", "pydefect, image-charge correction: 2 s on 4 vCPUs (AMD EPYC).", "Our DFT code, PBE-based global hybrid single point (3 atoms, 6×6×6 k-mesh): 18 s on 16 vCPUs (AMD EPYC).", "Our DFT code, range-separated hybrid single point (3 atoms, 6×6×6 k-mesh): 6 s on 16 vCPUs (AMD EPYC)."]}}